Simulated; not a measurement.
{"property": "how strain changes a hop's barrier", "host": "fcc Au", "formula": "Au", "defect": "Re on a site of Au paired with a vacancy of Au", "symbol": "Re_Au–v_Au", "method": "Plane-wave PAW DFT, in a supercell of 108 sites with 4×4×4 k-points, Methfessel–Paxton smearing of 0.2 eV and the defect's own symmetry, at 0 K and without vibrations, dispersion or spin–orbit coupling. The starts are the lowest form and the highest saddle of the lowest path for long-range travel that a search with elastic bands had found in r²SCAN, without strain and with an older build. That path keeps the vacancy within 4.2 Å of the guest. PBEsol relaxed the atoms to 0.005 eV/Å without strain, and to 0.01 at each strain of the series. The saddle, to twice those forces, came from a minimum-mode search on 2×2×2 k-points that tested its curvature and order once but not its ends, and was mostly followed by relaxations across that mode and our own Newton steps along it. r²SCAN and RPBE each moved the atoms again, without strain. Each method has its own lattice and elastic constants, and its cutoff's middle is 390 eV in PBEsol, 450 eV in r²SCAN and 390 eV in RPBE. Each relaxed cell was searched for lower electronic states of that symmetry. A strained one starts from the unstrained structure and magnetic order, so another form may come lower under strain. Dipoles come from the stress less the perfect supercell's, averaged over the defect's own symmetry.", "known_error": "This kind missed its check against measurements. The main methods missed five measured migration volumes, all small and four of them in metals, by 93% of their mean size on average, and one in its sign. PBEsol came within 15% on average of ten activation volumes of diffusion in Cu, Ag, Au and Al, but those are mostly the vacancy's formation. Five interstitials' anisotropies at rest in bcc metals came within 4% on average, though four were measured only as one range. No compound or saddle's anisotropy was checked. The k-mesh suits the barrier and the migration volume, in which its error mostly cancels, but is coarse for each state's own relaxation volume and dipole. ", "definitions": "Strain and stress are positive in tension. The conventional cell's a lies along x and its b in the plane of x and y, and tensors are listed as xx, yy, zz, yz, xz and xy. The elastic dipole is minus the formation energy's slope in the strain, with the atoms' chemical potentials fixed. The relaxation volume is that energy's slope in the pressure, where 1 Å³ is 6.24 meV/GPa. It's the crystal's change of volume at a fixed number of sites. An atom's listed neighbours are only its nearest, and may leave out bonds that are over about a tenth longer. So these volumes and the series leave out the new site that a vacancy's atom may take elsewhere, which its formation volume and enthalpy would include. The barrier is the saddle's energy over the lowest form's, which needn't lie beside it, and leaves out the defect's formation. The migration dipole is the saddle's less the mean over the lowest form's orientations, and a positive migration volume means that pressure raises the barrier. Under biaxial strain the crystal is a film on the named plane with a free face, and under uniaxial stress a bar along the named direction with free sides, both by linear elasticity. Slopes are for the printed orientation under each equivalent plane or direction. The series takes at each sign the one that lowers the energy most, as if the defect could turn, and does so for the form and the saddle separately, so it gives the easiest copy of this hop, which needn't be enough for long-range travel. The barrier's slopes hold only while a strain splits the lowest form's orientations by less than kT.", "notes": ["At a biaxial strain of -2% in PBEsol, the lowest form may have changed its form, as its spin moved.", "In PBEsol the search for lower electronic states lowered the saddle by 0.32 eV, and the values are for that lower state."], "host_crystal": {"space_group": "Fm-3m", "a_b_c_Å": {"PBEsol": [4.083, 4.083, 4.083], "r²SCAN": [4.124, 4.124, 4.124], "RPBE": [4.198, 4.198, 4.198]}, "volume_per_atom_Å3": {"PBEsol": 17.01, "r²SCAN": 17.54, "RPBE": 18.5}, "bulk_modulus_GPa": {"PBEsol": 175, "r²SCAN": 154, "RPBE": 121}, "elastic_constants_in_PBEsol_GPa": {"C11": 193, "C12": 166, "C44": 34}}, "lowest_form": {"structure_in_PBEsol": {"point_group_within_0.04_Å": "4mm", "in_words": "One Re has 12 Au at 2.82 to 2.86 Å, and lies on a site of Au, which in the perfect crystal has 12 neighbours at a mean 2.89 Å. A site of Au, which in the perfect crystal has 12 neighbours at a mean 2.89 Å, is empty, with 12 Au at 2.82 to 2.84 Å from its middle. The largest moments, in μB, are 1.00 on Re.", "nearest_atoms_Å": ["Re 2.02 0.00 0.00", "Au 0.01 1.98 0.00", "Au 0.01 0.00 1.98", "Au -2.01 1.99 1.99", "Au 0.01 -1.98 0.00", "Au 0.01 0.00 -1.98", "Au -2.01 -1.99 1.99", "Au -2.01 1.99 -1.99", "Au -2.01 -1.99 -1.99", "Au 2.04 2.00 2.00", "Au -4.02 2.01 0.00", "Au -4.02 0.00 2.01", "Au 2.04 -2.00 2.00", "Au 2.04 2.00 -2.00", "Au -4.02 -2.01 0.00", "Au -4.02 0.00 -2.01", "Au 2.04 -2.00 -2.00", "Au 4.06 2.00 0.00", "Au 4.06 0.00 2.00", "Au 4.06 -2.00 0.00"]}, "change_in_the_cell's_moment_μB": {"PBEsol": 1.5, "r²SCAN": 3.0, "RPBE": 2.6}, "guest's_moment_μB": {"PBEsol": 1.0, "r²SCAN": 2.2, "RPBE": 1.9}, "Bader_charges_and_volumes_in_PBEsol": "Re +0.69 e and 15.3 Å³", "elastic_dipole_eV": {"PBEsol": [-10.3, -9.9, -9.9, 0.0, 0.0, 0.0], "r²SCAN": [-9.5, -8.8, -8.8, 0.0, 0.0, 0.0], "RPBE": [-8.2, -7.6, -7.6, 0.0, 0.0, 0.0]}, "relaxation_volume_Å3": {"PBEsol": -9.2, "r²SCAN": -9.4, "RPBE": -10.3}}, "saddle": {"structure_in_PBEsol": {"point_group_within_0.04_Å": "mmm", "in_words": "One Re lies between the sites, with 4 Au at 2.65 Å. A site of Au, which in the perfect crystal has 12 neighbours at a mean 2.89 Å, is empty, with 2 Au at 2.63 Å, 5 Au at 2.80 to 2.86 Å and 4 Au at 3.02 Å from its middle. A second has the same distances. The largest moments, in μB, are 2.50 on Re.", "nearest_atoms_Å": ["Re 0.00 0.00 0.00", "Au -2.85 0.86 0.00", "Au -0.86 2.85 0.00", "Au 2.85 -0.86 0.00", "Au 0.86 -2.85 0.00", "Au 1.02 -1.02 2.22", "Au -1.02 1.02 2.22", "Au 1.02 -1.02 -2.22", "Au -1.02 1.02 -2.22", "Au 3.00 3.00 0.00", "Au -3.00 -3.00 0.00", "Au -3.02 -1.03 2.04", "Au 1.03 3.02 2.04", "Au 3.02 1.03 2.04", "Au -1.03 -3.02 2.04", "Au -3.02 -1.03 -2.04", "Au 1.03 3.02 -2.04", "Au 3.02 1.03 -2.04", "Au -1.03 -3.02 -2.04"]}, "change_in_the_cell's_moment_μB": {"PBEsol": 3.1, "r²SCAN": 4.0, "RPBE": 3.8}, "guest's_moment_μB": {"PBEsol": 2.5, "r²SCAN": 3.1, "RPBE": 3.0}, "Bader_charges_and_volumes_in_PBEsol": "Re +0.75 e and 18.4 Å³", "elastic_dipole_eV": {"PBEsol": [-7.5, -7.5, -0.2, 0.0, 0.0, 1.1], "r²SCAN": [-6.5, -6.5, 0.0, 0.0, 0.0, 0.4], "RPBE": [-5.5, -5.5, 0.7, 0.0, 0.0, 0.6]}, "relaxation_volume_Å3": {"PBEsol": -4.6, "r²SCAN": -4.5, "RPBE": -4.5}}, "hop": {"largest_moves_between_its_ends": "Re by (2.1, 2.1, 0.0) Å", "barrier_eV": {"PBEsol": 1.73, "r²SCAN": 1.21, "RPBE": 1.28}, "migration_dipole_eV": {"PBEsol": [2.5, 2.5, 9.9, 0.0, 0.0, 1.1], "r²SCAN": [2.6, 2.6, 9.1, 0.0, 0.0, 0.4], "RPBE": [2.3, 2.3, 8.5, 0.0, 0.0, 0.6]}, "migration_volume_Å3": {"PBEsol": 4.5, "r²SCAN": 4.9, "RPBE": 5.8}, "slopes_of_the_barrier": {"meV_per_%_of_biaxial_strain": {"(1 1 1), (1 1 -1)": {"PBEsol": -14, "r²SCAN": -20, "RPBE": -15}, "(1 -1 -1), (1 -1 1)": {"PBEsol": -48, "r²SCAN": -31, "RPBE": -36}}, "meV_per_%_of_strain_under_uniaxial_stress": {"[1 0 0], [0 1 0]": {"PBEsol": 32, "r²SCAN": 29, "RPBE": 27}, "[0 0 1]": {"PBEsol": -76, "r²SCAN": -67, "RPBE": -63}}}, "classical_rates_with_an_assumed_prefactor_of_1e13_per_s": {"at_400_°C": {"log10_of_hops_per_s": {"PBEsol": 0.0, "r²SCAN": 4.0, "RPBE": 3.5}, "factor_at_1_GPa_of_pressure": {"PBEsol": 0.61, "r²SCAN": 0.59, "RPBE": 0.53}, "range_of_the_methods_in_decades": 3.9}}}, "agreement_of_the_methods": "Each of the defect's volumes and slopes has 3 methods. Of the 7 that aren't close to zero, they agree on every sign, and their range is a median 17% of the largest size.", "series_in_PBEsol": {"hydrostatic_pressure": {"volume_change_%": [-1.5, 0.0, 1.5], "pressure_GPa": [2.75, 0.0, -2.5], "lowest_form": {"mean_distance_from_Re_to_its_12_nearest_Au_Å": [2.825, 2.837, 2.848], "mean_distance_from_an_empty_site_of_Au_to_its_neighbours_Å": [2.813, 2.83, 2.848]}, "saddle": {"mean_distance_from_Re_to_its_4_nearest_Au_Å": [2.636, 2.648, 2.661], "mean_distance_from_an_empty_site_of_Au_to_its_neighbours_less_any_that_has_left_its_site_Å": [2.853, 2.868, 2.883]}, "barrier_eV": [1.809, 1.733, 1.66]}, "biaxial_strain_on_(1 1 1)_unless_another_is_named": {"strain_%": [-2.0, -1.0, 0.0, 1.0, 2.0], "stress_GPa": [-4.1, -1.83, 0.0, 1.45, 2.59], "volume_change_per_unit_strain": 0.62, "lowest_form": {"mean_distance_from_Re_to_its_12_nearest_Au_Å": [2.824, 2.831, 2.837, 2.841, 2.842], "mean_distance_from_an_empty_site_of_Au_to_its_neighbours_Å": [2.813, 2.822, 2.83, 2.837, 2.841]}, "saddle": {"plane": ["(1 1 1)", "(1 1 1)", null, "(1 -1 -1)", "(1 -1 -1)"], "mean_distance_from_Re_to_its_4_nearest_Au_Å": [2.638, 2.642, 2.648, 2.652, 2.656], "mean_distance_from_an_empty_site_of_Au_to_its_neighbours_less_any_that_has_left_its_site_Å": [2.855, 2.861, 2.868, 2.873, 2.878]}, "barrier_eV": [1.813, 1.764, 1.733, 1.708, 1.712]}, "uniaxial_stress_along_[1 0 0]_unless_another_is_named": {"strain_%": [-1.0, 0.0, 1.0], "stress_GPa": [-0.35, 0.0, 0.42], "volume_change_per_unit_strain": 0.07, "lowest_form": {"direction": ["[1 0 0]", null, "[0 1 0]"], "mean_distance_from_Re_to_its_12_nearest_Au_Å": [2.836, 2.837, 2.837], "mean_distance_from_an_empty_site_of_Au_to_its_neighbours_Å": [2.829, 2.83, 2.831]}, "saddle": {"direction": ["[1 0 0]", null, "[0 0 1]"], "mean_distance_from_Re_to_its_4_nearest_Au_Å": [2.65, 2.648, 2.654], "mean_distance_from_an_empty_site_of_Au_to_its_neighbours_less_any_that_has_left_its_site_Å": [2.867, 2.868, 2.868]}, "barrier_eV": [1.708, 1.733, 1.663]}}, "run_times": ["PBEsol relaxation and search for lower states of the perfect supercell, in the DFT code (108 atoms): 73 s on 32 vCPUs (AMD EPYC).", "PBEsol relaxation and search for lower states, in the DFT code, 2 runs (107 atoms): 658 to 1,198 s each on 32 vCPUs (Intel Xeon).", "PBEsol relaxations and searches for lower states under strain of the perfect supercell, in the DFT code, 6 runs (108 atoms): 198 to 465 s each on 32 vCPUs (AMD EPYC).", "PBEsol relaxations and searches for lower states under strain, in the DFT code, 3 runs (107 atoms): 880 to 6,518 s each on 32 vCPUs (AMD EPYC, Intel Xeon).", "PBEsol saddle search, in the DFT code (107 atoms): 419 s on 32 vCPUs (AMD EPYC).", "PBEsol saddle search and search for lower states, in the DFT code (107 atoms): 1,103 s on 32 vCPUs (Intel Xeon).", "PBEsol saddle searches and searches for lower states under strain, in the DFT code, 3 runs (107 atoms): 499 to 1,814 s each on 32 vCPUs (AMD EPYC, Intel Xeon).", "r²SCAN relaxation and search for lower states of the perfect supercell, in the DFT code (108 atoms): 88 s on 32 vCPUs (AMD EPYC).", "r²SCAN relaxation and search for lower states, in the DFT code (107 atoms): 717 s on 32 vCPUs (AMD EPYC).", "r²SCAN saddle search and search for lower states, in the DFT code (107 atoms): 361 s on 32 vCPUs (Intel Xeon).", "RPBE relaxation and search for lower states of the perfect supercell, in the DFT code (108 atoms): 39 s on 32 vCPUs (AMD EPYC).", "RPBE relaxation and search for lower states, in the DFT code (107 atoms): 293 s on 32 vCPUs (AMD EPYC).", "RPBE saddle search and search for lower states, in the DFT code (107 atoms): 137 s on 32 vCPUs (AMD EPYC)."]}